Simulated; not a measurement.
{"formula": "Zn7P10", "space_group": "Fdd2", "property": "lattice thermal conductivity", "of": {"temperature_K": 600}, "method": {"name": "the phonons' Boltzmann equation with three-phonon, four-phonon and isotope scattering, and wave-like tunnelling between branches, on forces from r²SCAN", "program": "The DFT code, phono3py 4.13 and FourPhonon 1.3, with our own scripts for the force constants", "known_error": "In our tests near 300 K, some in PBEsol, crystals that were too anharmonic for this method or had imaginary modes came out at 0.3 to 4 times the measured value."}, "notes": ["An element's sites are numbered in the order in which the structure lists them.", "Wavevectors q are in the reciprocal axes of the conventional cell.", "The remaining notes are on the crystal's structure and ground state.", "The gap in r²SCAN is typically 20 to 30% too narrow, by our tests."], "caution": "Some of these results are doubtful; see the notes after them.", "structure": {"cell": {"a": 21.507, "b": 26.074, "c": 4.36}, "sites": [["Zn", "8a", 0, 0, 0], ["Zn", "16b", 0.0002, 0.2019, 0.4709], ["Zn", "16b", 0.1117, 0.2896, 0.6666], ["Zn", "16b", 0.1204, 0.4226, 0.2698], ["P", "16b", 0.036, 0.1376, 0.821], ["P", "16b", 0.0416, 0.0611, 0.6375], ["P", "16b", 0.0439, 0.4402, 0.8615], ["P", "16b", 0.0497, 0.3696, 0.5967], ["P", "16b", 0.0798, 0.2482, 0.2149]], "relaxed_in": "r²SCAN", "starting_structure": "a calculated one from the Materials Cloud three-dimensional crystals database, as copied in the data set Massive Atomic Diversity"}, "values": {"conductivity_W_per_m_K": null}, "ground_state": {"method": "r²SCAN", "program": "dft", "energy_above_hull_meV_per_atom": 71, "magnetic_order": "none"}, "notes_on_the_results": {"notes": ["The conductivity isn't settled, since at 600 K the calculated widths of its phonons are on average 8.4% of their frequencies, and we trust this perturbation theory only up to 8%. Without four-phonon scattering, whose calculated rates are unsure once they are so high, the mean width would be 4.6%. The fitted force constants give no imaginary phonon.", "The solution itself came to 0.64 W/(m K), as a mean over directions. That and the figures below may be far off, and count as no values. In our tests, crystals that were too anharmonic mostly came out at 0.4 to 0.9 times their measured conductivities, but CuI at 4 times. The force constants were fitted to the forces in 70 randomly displaced supercells, with Born charges found by perturbation theory with r²SCAN.", "By direction, the solution came to 0.76 W/(m K) along a, 0.72 along b and 0.45 along c. These values by direction aren't settled, since the mesh of phonons is too coarse for them.", "The heat capacity is 2.23 MJ/(m³ K). In displacements as large as classical thermal motion's, the cubic forces are 25% of the harmonic ones. The strongest bonds set that figure, which says little of a loosely held atom. Over all the modes, most of which carry little heat, the phonons' widths are on average 8.4% of their frequencies, and would be 4.6% without four-phonon scattering. Four-phonon collisions make 25% of the scattering of those that carry the heat.", "Half of the heat is carried by phonons below 29 cm⁻¹, and nine tenths below 139, in a spectrum that reaches 496 and whose widest gap runs from 356 to 421. Half is carried by free paths of over 38 nm, in modes that hold 0.10% of the heat capacity. Half is carried by phonons that are faster than 3.2 km/s, and half by those that live longer than 8.1 ps. These medians follow whichever modes still carry the heat, so more scattering can raise them.", "By frequency, in steps of 20 cm⁻¹ from zero, the shares of the heat are 19, 51, 5, 5, 4, 2, 4, 3 and 2%, with 4% above 180. By branch, counted from the lowest at each wavevector, the first 6 carry 28, 12, 33, 1, 3 and 1%, and the other 96 together 22%.", "These are the 8 modes with the largest shares of the heat on this mesh of 180 wavevectors, each with its number of equivalent wavevectors, its frequency, speed and lifetime, and their joint share: branch 3 at q = (1/3, 0, 0), ×2, 30 cm⁻¹, 5.7 km/s, 19 ps, 13.7%; branch 3 at q = (0, 1/3, 0), ×2, 25 cm⁻¹, 5.8 km/s, 17 ps, 9.2%; branch 3 at q = (1/3, 1/3, 0), ×4, 38 cm⁻¹, 5.3 km/s, 7.5 ps, 8.9%; branch 1 at q = (1/3, 1/3, 0), ×4, 23 cm⁻¹, 3.3 km/s, 19 ps, 8.5%; branch 1 at q = (0, 1/3, 0), ×2, 14 cm⁻¹, 3.2 km/s, 48 ps, 8.1%; branch 1 at q = (1/3, 0, 0), ×2, 16 cm⁻¹, 3.1 km/s, 23 ps, 5.0%; branch 2 at q = (1/3, 1/3, 0), ×4, 25 cm⁻¹, 3.5 km/s, 7.4 ps, 3.8%; branch 2 at q = (0, 1/3, 0), ×2, 16 cm⁻¹, 3.7 km/s, 14 ps, 3.1%. The modes nearest Γ also stand for the longer waves that the mesh misses, so their shares, and those of the lowest frequencies, depend on the mesh. The four-phonon rates are sampled at random, so the lifetime and share of a mode that is scattered mostly that way can be far off.", "It would be 23% higher without four-phonon scattering, the same with one isotope of each element, and 2% higher by relaxation times. Tunnelling between modes gives 49% of it, or 0.31 W/(m K), which is left out of the shares of the heat above. Our own correction for the longest sound waves, which phono3py's mesh samples poorly, has taken 7% off the conductivity. In grains of 100 nm, whose walls scatter every phonon, it is 0.56 W/(m K), or 88% as much. That includes 0.31 W/(m K) of tunnelling, which was calculated again with the walls' scattering added to the modes' widths. Of the heat in those grains, tunnelling aside, half is carried below 35 cm⁻¹ and nine tenths below 154, and the lowest three branches carry 65%. Tunnelling isn't calculated again for the mean values without four-phonon scattering and with one isotope of each element, but is held at 0.31 W/(m K).", "By the fitted force constants, the lowest optical mode at Γ is 48 cm⁻¹, with 93% of its kinetic energy on Zn (62% on Zn3 and 26% on Zn2); and the lowest mode of the waves that double the cell, at the zone-boundary point q = (0, 1, 0), is 38 cm⁻¹, moving the atoms mostly along a, with 74% of its kinetic energy on Zn (30% on Zn3 and 22% on Zn2) and 26% on P. Under 40 cm⁻¹ the fit can be off by tens of cm⁻¹, and can hide a weak instability. A mode can be low because its atoms are heavy, so these shares needn't show which atom is held most loosely.", "At 600 K its phonons are strongly damped. Heat then also shifts their frequencies, which is left out, and can change the value by a third or more.", "A separate calculation of its harmonic spectrum, by frozen waves, found no imaginary mode at its own wavevectors."]}, "run_times": {"this_property": ["Drawing of randomly displaced supercells: 3 s on 4 vCPUs (Intel Xeon).", "r²SCAN single point, 74 runs: from 11 s (102 atoms, 4 k-points) to 1.7 min (170 atoms, 12 k-points) on 16 vCPUs, summing to 38 min.", "r²SCAN DFPT permittivity and Born charges with their ground state (34 atoms, 36 k-points, 243-point k-mesh for the density and further k-points of its own for the field's response): 4.0 min on 16 vCPUs (AMD EPYC).", "phono3py and FourPhonon, phonon Boltzmann transport with three-phonon scattering and randomly sampled four-phonon processes, after a fit of force constants to given forces (34 atoms, 180 three-phonon q-points): 12 min on 16 vCPUs (Intel Xeon).", "Together these used 14 vCPU-hours."]}}